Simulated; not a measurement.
{"formula": "Pd7CuAg4", "space_group": "P-3m1", "property": "electric field gradients and quadrupole couplings", "method": {"name": "r²SCAN", "program": "our DFT code", "known_error": "In our tests on 74 crystals, 83 quadrupole couplings of various elements lay typically 10% from the measured ones, and within 25% four times in five, though small ones can be far off."}, "notes": ["The gradients are for atoms at rest. Vzz is the tensor's principal value of largest size. A coupling is the size of eQVzz/h, for the isotope's tabulated quadrupole moment Q (Stone, IAEA, INDC(NDS)-0833, 2021). A site's number counts its element's sites in the structure's order."], "caution": "Some of these results are doubtful; see the notes after them.", "values": {"sites": {"Pd1": {"Vzz_1e21_V_per_m2": -1.9, "asymmetry": 0.0, "isotope": "105Pd", "quadrupole_coupling_size_MHz": 30.3, "highest_NQR_line_MHz": 9.09}, "Pd2": {"Vzz_1e21_V_per_m2": -3.78, "asymmetry": 0.0, "isotope": "105Pd", "quadrupole_coupling_size_MHz": 60.4, "highest_NQR_line_MHz": 18.1}, "Pd3": {"Vzz_1e21_V_per_m2": -3.88, "asymmetry": 0.0, "isotope": "105Pd", "quadrupole_coupling_size_MHz": 62.0, "highest_NQR_line_MHz": 18.6}, "Pd4": {"Vzz_1e21_V_per_m2": null}, "Cu": {"Vzz_1e21_V_per_m2": -1.74, "asymmetry": 0.0, "Vzz_axis": "along c", "isotope": "63Cu", "quadrupole_coupling_size_MHz": 9.24, "highest_NQR_line_MHz": 4.62}, "Ag1": {"Vzz_1e21_V_per_m2": -2.55, "asymmetry": 0.0}, "Ag2": {"Vzz_1e21_V_per_m2": -2.67, "asymmetry": 0.0}}}, "structure": {"cell": {"a": 2.793, "c": 27.27}, "sites": [["Pd", "1a", 0, 0, 0], ["Pd", "2c", 0, 0, 0.254], ["Pd", "2d", "1/3", "2/3", 0.1707], ["Pd", "2d", "1/3", "2/3", 0.4252], ["Cu", "1b", 0, 0, 0.5], ["Ag", "2d", "1/3", "2/3", 0.6608], ["Ag", "2d", "1/3", "2/3", 0.9145]], "relaxed_in": "r²SCAN", "starting_structure": "a calculated one from the Alexandria database"}, "ground_state": {"method": "r²SCAN", "program": "our DFT code", "energy_above_hull_meV_per_atom": 18, "magnetic_order": "none"}, "notes_on_the_results": {"notes": ["In 10²¹ V/m², Vzz comes out as +0.04 (asymmetry 0.00) at Pd4. That isn't given as a value, since it changes much with the k-points.", "At Cu, a coarser mesh of k-points changes the gradient by 5%.", "By Löwdin's projections, Cu's d orbitals hold 9.80 electrons, and dxy + dx²−y² − (dxz + dyz)/2 − dz² is +0.03, with z along the axis of Vzz. These counts move charge from anions to cations, so they compare only between sites with like neighbours, and to about 0.03 electron. A positive imbalance makes Vzz more positive, but uneven p orbitals, which aren't counted, often outweigh it.", "The gradient at Pd1, Pd2 and Pd3 is what is left of large parts that cancel. In our repeats of gradients over 0.3 × 10²¹ V/m² that passed our other checks, our DFT code's and VASP's sizes differed by over a quarter at 3 of 36 sites of Pd and 12 of 55 of Pt.", "At Pd1, Pd2, Pd3, Ag1 and Ag2, a coarser mesh of k-points may change the gradient by up to a quarter, or by 0.04 × 10²¹ V/m² where it is small."]}, "run_times": {"this_property": ["Our DFT code, r²SCAN single point with electric field gradients (12 atoms, 1,152 k-points): 48 s on 16 vCPUs (Intel Xeon).", "Our DFT code, r²SCAN single point with electric field gradients (12 atoms, 648 k-points): 53 s on 4 vCPUs (Intel Xeon).", "Our DFT code, r²SCAN single point (12 atoms, 648 k-points): 73 s on 4 vCPUs (Intel Xeon).", "Together these used 21 vCPU-minutes."]}}